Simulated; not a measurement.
{"formula": "La2NpS5", "space_group": "Pnma", "property": "Bader charges", "method": {"name": "r²SCAN, with Bader's analysis of the density", "program": "our DFT code", "known_error": "In our tests on over 100 crystals, our DFT code's and VASP's mean charges of an element differed by 0.01 e in the median, and by about 0.3 e at most, in perchlorates, where our DFT code's match a calculation with all the electrons."}, "notes": ["Sites are numbered by element in the order of the structure's list, and are given only where an element's atoms differ by 0.05 e or more.", "A Bader charge is not an oxidation state: in a salt it's usually smaller, and in an alloy it also counts how the atoms share the space.", "Our own script averages the atoms' charges, and gives any maximum of the density on a bond between two like atoms of a non-metal or metalloid to those atoms.", "The values leave out spin–orbit coupling.", "The remaining notes are on the crystal's structure and ground state.", "A partly filled 5f shell has several states in r²SCAN, and a calculation can end in one that is up to 0.1 eV per atom above the lowest, with another gap and another ranking of the magnetic orders.", "The ground state's moments on neptunium are the spins alone, without the orbital moments that spin–orbit coupling brings. The real moments on neptunium, and their order, may be quite different, or they may vanish.", "r²SCAN puts the filled 5f levels of neptunium too high and the empty ones too low, so the real gap may be much wider than r²SCAN's.", "With spin–orbit coupling a gap in r²SCAN is usually too narrow, so it needn't be nearer the real one than the gap without.", "r²SCAN can choose the wrong magnetic order, or give one to a crystal that really has none."], "caution": "The crystal's structure or ground state is in some doubt; see the notes after the results.", "values": {"mean_charges_e": {"La": 1.93, "Np": 2.06, "S": -1.19}, "charges_of_unlike_sites_e": {"S1": -1.23, "S2": -1.23, "S3": -1.23, "S4": -1.12}, "mean_basin_volumes_Å3": {"La": 20.5, "Np": 18.6, "S": 25.8}}, "structure": {"cell": {"a": 11.978, "b": 8.281, "c": 7.602}, "sites": [["La", "8d", 0.1739, 0.0014, 0.0342], ["Np", "4c", 0.0043, 0.25, 0.5559], ["S", "4c", 0.0018, 0.25, 0.9504], ["S", "4c", 0.189, 0.25, 0.3399], ["S", "4c", 0.2884, 0.25, 0.8171], ["S", "8d", 0.0908, 0.5346, 0.6674]], "relaxed_in": "r²SCAN", "starting_structure": "a calculated one from the Alexandria database"}, "ground_state": {"method": "r²SCAN", "program": "our DFT code", "energy_above_hull_meV_per_atom": 0, "magnetic_order": "antiferromagnetic", "kind_of_order_is_decided_in_this_method": false}, "notes_on_the_results": {"notes": ["The remaining notes are on the crystal's structure and ground state.", "The magnetic order is undecided, since the lowest states are too close to rank with confidence.", "The gap depends on the order: in r²SCAN and on the same k-points, another state, with a net moment of 3.0 μB per formula unit, has a gap that is 0.08 eV narrower.", "The ground state's band edges weren't searched for again with spin–orbit coupling, so its gap with that may be too wide."]}, "run_times": {"this_property": ["Our DFT code, r²SCAN single point with Bader charges (32 atoms, 72 k-points, spin-polarised): 3.4 min on 16 vCPUs (Intel Xeon)."]}}